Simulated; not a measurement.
{"formula": "Tl3Ni2F7", "space_group": "Cmmm", "property": "relaxed structure and formation energy", "method": {"name": "r²SCAN+U+rVV10 (U = 2.4 eV on Ni)", "program": "our DFT code", "known_error": "On oxides and halides with a U in our tests, it missed measured formation enthalpies by 0.03 eV per atom and volumes by 2% on average; but in 131 F-rich crystals, r²SCAN+rVV10, mostly without a U, made every volume smaller than the measured one, by 6% on average. Its competing phases and elements may have used any of our builds. Put on one zero, their energies agreed within 0.13 meV per atom in nine of ten, but about one magnetic run in fifty ended in another state."}, "notes": ["A learned potential took the relaxation's first steps, and DFT finished it. No distortion of lower symmetry was looked for, except any that an order of spins or orbitals brings, so the crystal may be unstable against one.", "The values with spin–orbit coupling rest on a further run, with no atom moved and the spins started along c. All the others leave it out. In our tests on six compounds, our DFT code and VASP differed by 0.01 eV per atom on average in the coupling's effect on the formation energy.", "The hull is built from a list of measured and predicted phases of these elements, in the same method. Most of those were relaxed by a learned potential and then loosely by DFT, which in a few left the potential's cell as it was.", "The energies of the metals with a U, and of O₂, F₂ and Cl₂, each have a shift that is fitted to measured formation enthalpies.", "In our tests on fluorides of Cr and Co, the method favoured the metal's higher valence by about 0.2 eV per metal atom, which bears on the energy above the hull.", "A label such as Tl1 counts that element's sites, in the structure's order.", "The formation energy is relative to hcp Tl, Ni's fitted energy and F₂'s fitted energy.", "Our list of phases has no other structure of this formula, so none was compared.", "Its gap is called direct or indirect in the zone of the magnetic cell, which is twice as large as the crystal's primitive cell and folds its bands.", "In our tests on five chlorides and bromides, the gap in r²SCAN with a U was up to 1.5 eV too narrow. We have tested no fluoride, whose gap may be several eV too narrow.", "With spin–orbit coupling a gap in r²SCAN+U+rVV10 is usually too narrow, so it needn't be nearer the real one than the gap without.", "r²SCAN+U+rVV10 can choose the wrong magnetic order, or give one to a crystal that really has none."], "structure": {"cell": {"a": 4.054, "b": 21.994, "c": 4.011}, "sites": [["Tl", "2a", 0, 0, 0], ["Tl", "4i", 0, 0.1863, 0], ["Ni", "4j", 0, 0.4068, 0.5], ["F", "2c", 0.5, 0, 0.5], ["F", "4i", 0, 0.4059, 0], ["F", "4j", 0, 0.0942, 0.5], ["F", "4j", 0, 0.3175, 0.5]], "relaxed_in": "r²SCAN+U+rVV10 (U = 2.4 eV on Ni)", "before_relaxation": {"source": "a calculated one from the Alexandria database", "space_group": "Cmmm", "cell": {"a": 4.124, "b": 23.06, "c": 4.094}, "sites": [["Tl", "2a", 0, 0, 0], ["Tl", "4i", 0, 0.1825, 0], ["Ni", "4j", 0, 0.4091, 0.5], ["F", "2c", 0.5, 0, 0.5], ["F", "4i", 0, 0.408, 0], ["F", "4j", 0, 0.0921, 0.5], ["F", "4j", 0, 0.3227, 0.5]]}}, "values": {"formation_energy_eV_per_atom": -2.121, "energy_above_hull_meV_per_atom": 7, "band_gap_eV": 3.36, "gap_is_direct": false, "least_direct_gap_eV": 3.38, "density_g_per_cm3": 8.02, "volume_Å3_per_atom": 14.9, "magnetic_order": "antiferromagnetic", "kind_of_order_is_decided_in_this_method": true, "net_moment_μB_per_formula_unit": 0.0, "formation_energy_with_spin_orbit_eV_per_atom": -2.072, "band_gap_with_spin_orbit_eV": 3.23, "dimensions_of_bonding": 2, "is_polar": false, "nearest_neighbours_Å": {"Ni–F": 1.96, "Tl–F": 2.85}, "neighbours": {"Tl1": "12 F (4 at 2.85, 4 at 2.88 and 4 at 2.90 Å) [TlF₁₂ cuboctahedron]", "Tl2": "8 F (6 at 2.85 and 2 at 2.87 Å) and 2 Tl at 3.46 Å", "Ni": "6 F at 1.96 to 2.05 Å [NiF₆ octahedron]", "F1, F2 and F3": "2 Ni at 2.01 to 2.05 Å (179 to 180° apart) and 4 Tl at 2.85 to 2.90 Å", "F4": "1 Ni at 1.96 Å and 4 Tl at 2.85 Å"}, "shortest_distances_of_other_pairs_Å": {"Tl–Ni": 3.51}, "lowest_mixture_of_other_formulas": [{"formula": "Tl2NiF4", "space_group": "I4/mmm", "share_of_atoms": 0.583, "formation_energy_eV_per_atom": -2.095, "structure_is_from": "the Materials Project"}, {"formula": "TlNiF3", "space_group": "Pm-3m", "share_of_atoms": 0.417, "formation_energy_eV_per_atom": -2.173, "structure_is_by_analogy": true}], "energy_above_that_mixture_meV_per_atom": 7}, "notes_on_the_results": {"notes": ["Through its 12 F, Tl1 shares faces with 6 Tl and 8 Ni, and corners with 12 Tl. Through its 8 F, Tl2 shares faces with 5 Tl and 4 Ni, and corners with 8 Tl. Through its 6 F, Ni shares faces with 8 Tl, and corners with 5 Ni (Ni–F–Ni 179 to 180°).", "The strongest bonds, judged by their lengths, form layers, and the shortest contact between those is Tl–Tl at 3.46 Å.", "Occupations of the d shells' natural orbitals, out of 1 for each spin, with U = 2.4 eV on Ni: Ni, majority 1.00 × 3, 0.99 × 2 and minority 1.00 × 3, 0.11, 0.10."]}, "run_times": {"relaxation_and_ground_state": ["The learned potential PET-OMat, first guess at the structure, which DFT may not use (12 atoms): 16 s on 4 vCPUs (AMD EPYC).", "Our DFT code, r²SCAN+U+rVV10 single point, 4 runs (spin-polarised): from 6 s (12 atoms, 42 k-points) to 30 s (24 atoms, 30 k-points, light settings) on 4 vCPUs, summing to 69 s.", "Our DFT code, r²SCAN+U+rVV10 relaxation (12 atoms, 42 k-points, spin-polarised, 7 steps): 22 s on 4 vCPUs (AMD EPYC 9R45).", "Our DFT code, r²SCAN+U+rVV10 relaxation (12 atoms, 243 k-points, spin-polarised, 2 steps): 3 s on one H100 GPU.", "Our DFT code, r²SCAN+U+rVV10 relaxation (24 atoms, 120 k-points, spin-polarised, 5 steps): 20 s on 16 vCPUs (AMD EPYC).", "Our DFT code, r²SCAN+U+rVV10 single point, 6 runs (light settings): from 7 s (12 atoms, 60 k-points) to 27 s (24 atoms, 30 k-points, spin-polarised) on 4 vCPUs (Intel Xeon), summing to 2.0 min.", "Our DFT code, r²SCAN+U+rVV10 single point, 6 runs (24 atoms, 36 k-points, spin-polarised, light settings): 10 to 14 s each on 16 vCPUs (Intel Xeon), summing to 73 s.", "Our DFT code, r²SCAN+U+rVV10 single point with band energies (24 atoms, 120 k-points, bands at 72 k-points, spin-polarised): 30 s on 16 vCPUs (AMD EPYC).", "Our DFT code, r²SCAN+U+rVV10 single point with band energies (24 atoms, 120 k-points, bands at 21 k-points, spin-polarised): 3 s on one H100 GPU.", "Our DFT code, r²SCAN+U+rVV10 single point with band energies (24 atoms, 18 k-points, bands at 10 k-points, spin-polarised): 13 s on 4 vCPUs (Intel Xeon 6975P-C).", "Our DFT code, r²SCAN+U+rVV10+SOC single point with band energies (24 atoms, 18 k-points, bands at 10 k-points): 8.1 min on 4 vCPUs (Intel Xeon 6975P-C).", "Our DFT code, r²SCAN+U+rVV10+SOC single point with band energies (24 atoms, 18 k-points, with a search for the band edges over many further k-points): 14 min on 16 vCPUs (AMD EPYC).", "Together these used 5.1 vCPU-hours and 7 s of an H100."]}}